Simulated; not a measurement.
{"formula": "K2Zn3(SeO3)4", "space_group": "C2/c", "property": "elastic stiffness", "method": {"name": "r²SCAN, from the stresses under strains of about 1% with the atoms relaxed, at 0 K", "program": "dft", "known_error": "In our tests of r²SCAN on semiconductors and insulators without moments, the bulk modulus was typically 6% from the measured one (167 crystals), and the shear modulus 4%, mostly too high (57)."}, "notes": ["The constants are the independent ones, in Voigt's notation, with x along a and y in the plane of a and b.", "The first three moduli are a polycrystal's, as Hill's means of Reuss's and Voigt's bounds, and they give the sound speeds and the Debye temperature. The hydrostatic bulk modulus is a single crystal's, in the limit of zero pressure. The minimum conductivity is Cahill's estimate of what vibrations alone would carry in the same solid fully disordered, at high temperature, and isn't the crystal's.", "An elastically stable crystal can still have unstable vibrations.", "The remaining notes are on the crystal's structure and ground state.", "The gap in r²SCAN is typically 20 to 30% too narrow, by our tests."], "caution": "Some of these results are doubtful; see the notes after them.", "values": {"bulk_modulus_GPa": 31.4, "shear_modulus_GPa": 12.8, "young_modulus_GPa": 33.7, "poisson_ratio": 0.32, "elastically_stable": true, "elastic_constants_GPa": {"C11": 45.3, "C12": 18.0, "C13": 19.4, "C22": 61.2, "C23": 21.8, "C33": 63.1, "C44": 15.8, "C55": 16.2, "C66": 5.2, "C15": 0.8, "C25": -5.6, "C35": -5.3, "C46": -3.0}, "density_g_per_cm3": 3.83, "hydrostatic_bulk_modulus_GPa": 30.7, "bulk_modulus_bounds_GPa": [30.7, 32.0], "shear_modulus_bounds_GPa": [10.7, 14.8], "universal_anisotropy_index": 1.9, "bulk_over_shear_modulus": 2.46, "young_moduli_along_x_y_z_GPa": [36.3, 49.1, 50.0], "linear_compressibilities_along_x_y_z_per_TPa": [14.5, 9.51, 8.54], "longitudinal_sound_speed_km_per_s": 3.55, "transverse_sound_speed_km_per_s": 1.83, "mean_sound_speed_km_per_s": 2.04, "debye_temperature_K": 241, "minimum_lattice_thermal_conductivity_W_per_m_K": 0.63}, "measured": ["Measured: density 3.89 g/cm³ (calculated from X-ray cell)."], "structure": {"cell": {"a": 11.438, "b": 8.662, "c": 13.706, "beta": 93.16}, "sites": [["K", "8f", 0.2115, 0.01, 0.4812], ["Zn", "4e", 0, 0.005, 0.25], ["Zn", "8f", 0.0264, 0.3484, 0.3989], ["Se", "8f", 0.0204, 0.3025, 0.6308], ["Se", "8f", 0.1975, 0.216, 0.2208], ["O", "8f", 0.0645, 0.1452, 0.8549], ["O", "8f", 0.082, 0.4363, 0.9073], ["O", "8f", 0.0872, 0.2669, 0.5246], ["O", "8f", 0.1131, 0.2021, 0.3215], ["O", "8f", 0.1353, 0.3629, 0.1526], ["O", "8f", 0.1386, 0.0569, 0.166]], "relaxed_in": "r²SCAN", "starting_structure": "a calculated one from the Materials Project"}, "ground_state": {"method": "r²SCAN", "program": "dft", "energy_above_hull_meV_per_atom": 0, "magnetic_order": "none"}, "notes_on_the_results": {"notes": ["The crystal is so anisotropic that its polycrystal's shear modulus, and what follows from that, is only a rough guide."]}, "run_times": {"this_property": ["r²SCAN relaxation in a fixed cell for the elastic constants, 9 runs (42 atoms, 32 k-points): from 33 s (4 steps) to 90 s (7 steps) on 16 vCPUs, summing to 8.0 min."]}}